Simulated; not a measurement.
{"formula": "Ra3NBr3", "space_group": "C2/m", "property": "electric field gradients and quadrupole couplings", "method": {"name": "r²SCAN+rVV10", "program": "dft", "known_error": "In our tests on 74 crystals, 83 quadrupole couplings of various elements lay typically 10% from the measured ones, and within 25% four times in five, though small ones can be far off."}, "notes": ["The gradients are for atoms at rest. Vzz is the tensor's principal value of largest size. A coupling is the size of eQVzz/h, for the isotope's tabulated quadrupole moment Q (Stone, IAEA, INDC(NDS)-0833, 2021). A site's number counts its element's sites in the structure's order.", "We haven't compared a gradient at Ra1 and Ra2 with measurement, so the known error doesn't cover it.", "The values leave out spin–orbit coupling.", "The remaining notes are on the crystal's structure and ground state.", "Nearly all the compounds of Ra from which the hull is built are copies of like elements' compounds, so a missing competing phase is likelier than usual.", "The gap in r²SCAN+rVV10 is typically 20 to 30% too narrow, by our tests."], "caution": "Some of these results are doubtful; see the notes after them.", "structure": {"cell": {"a": 9.293, "b": 13.995, "c": 8.358, "beta": 101.71}, "sites": [["Ra", "4i", 0.1078, 0, 0.3308], ["Ra", "8j", 0.2053, 0.3546, 0.2218], ["N", "4i", 0.1727, 0, 0.6522], ["Br", "4g", 0, 0.1632, 0], ["Br", "4h", 0, 0.2553, 0.5], ["Br", "4i", 0.3924, 0, 0.1442]], "relaxed_in": "r²SCAN+rVV10", "starting_structure": "a guess, made by putting other elements into another crystal's structure, with its cell estimated from like compounds, by learned potentials and a fit to DFT's volumes"}, "values": {"sites": {"Ra1": {"Vzz_1e21_V_per_m2": 49.3, "asymmetry": 0.38}, "Ra2": {"Vzz_1e21_V_per_m2": -26.3, "asymmetry": 0.1}, "N": {"Vzz_1e21_V_per_m2": 1.44, "asymmetry": 0.17, "isotope": "14N", "quadrupole_coupling_size_MHz": 0.713, "highest_NQR_line_MHz": 0.565}, "Br1": {"Vzz_1e21_V_per_m2": 3.83, "asymmetry": 0.4, "Vzz_axis": "towards a neighbouring Ra", "isotope": "79Br", "quadrupole_coupling_size_MHz": 28.6, "highest_NQR_line_MHz": 14.7}, "Br2": {"Vzz_1e21_V_per_m2": -3.76, "asymmetry": 0.99, "isotope": "79Br", "quadrupole_coupling_size_MHz": 28.1, "highest_NQR_line_MHz": 16.2}, "Br3": {"Vzz_1e21_V_per_m2": -7.41, "asymmetry": 0.64, "Vzz_axis": "towards a neighbouring Br", "isotope": "79Br", "quadrupole_coupling_size_MHz": 55.3, "highest_NQR_line_MHz": 29.5}}}, "ground_state": {"method": "r²SCAN+rVV10", "program": "dft", "energy_above_hull_meV_per_atom": 30, "magnetic_order": "none"}, "notes_on_the_results": {"notes": ["By Löwdin's projections, Br1's p orbital along the axis of Vzz holds 1.79 electrons, and the two across it 1.81 each on average; Br2's p orbital along the axis of Vzz holds 1.83 electrons, and the two across it 1.80 each on average; Br3's p orbital along the axis of Vzz holds 1.82 electrons, and the two across it 1.80 each on average. These counts move charge from anions to cations, so they compare only between sites with like neighbours, and to about 0.03 electron. In our tests an imbalance of under 0.2 electron followed the gradient poorly.", "Where the asymmetry is near 1, Vzz's sign and axis say little."]}, "run_times": {"this_property": ["r²SCAN+rVV10 single point with electric field gradients (14 atoms, 80 k-points): 25 s on 16 vCPUs (Intel Xeon).", "r²SCAN+rVV10 single point (14 atoms, 80 k-points): 40 s on 16 vCPUs (Intel Xeon).", "Together these used 17 vCPU-minutes."]}}